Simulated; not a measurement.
{"formula": "Rb2KRhF6", "space_group": "Fm-3m", "property": "point defect", "of": {"defect": "F vacancy"}, "method": {"name": "r²SCAN supercell at one k-point, searched from several starting structures in PBEsol, corrected for its size, and set against HSE06's band edges", "program": "VASP 6.6.1, with our DFT code for the band edges and the permittivity, and pydefect 0.10.1 for the correction", "known_error": "Seven anion vacancies' levels were 0.6 eV from measured ones on average; formation energies were 0.5 eV off for Schottky and Frenkel pairs, nearly all in halides, and a like calculation of neutral oxygen vacancies was 0.8 eV off."}, "notes": ["The remaining notes are on the crystal's structure and ground state.", "In our tests on compounds of Rh, Ir, Pd, Pt or Au with oxygen or a halogen, the gap in r²SCAN was typically 30 to 50% narrower than HSE06's, which may itself be too wide."], "caution": "Some of these results are doubtful; see the notes after them.", "structure": {"cell": {"a": 8.902}, "sites": [["Rb", "8c", 0.25, 0.25, 0.25], ["K", "4a", 0, 0, 0], ["Rh", "4b", 0.5, 0.5, 0.5], ["F", "24e", 0.2776, 0, 0]], "relaxed_in": "r²SCAN", "starting_structure": "a measured one from the Crystallography Open Database"}, "values": {"stable_charges": null, "transition_levels": null, "formation_energy_with_fermi_level_at_valence_band_top_eV": null, "formation_energy_with_fermi_level_in_mid_gap_eV": null}, "ground_state": {"method": "r²SCAN", "program": "our DFT code", "energy_above_hull_meV_per_atom": 0, "magnetic_order": "none"}, "notes_on_the_results": {"notes": ["Charges from +1 to −1 were calculated, in a supercell of 60 atoms whose images lie 10.9 Å apart. There, at one mean-value k-point, away from Γ, VASP relaxed two defect structures with PBEsol, and then, with r²SCAN, the best at each charge that the defect held. A relaxation stops, often at its first step in the second functional, once it is predicted to gain under 4 meV more in the first or 8 meV in the second, and that gain is counted. One that runs out of steps may have up to 50 meV left. The size correction (after Kumagai and Oba) uses a static permittivity of 8.6.", "The band edges are HSE06's, by our DFT code, 4.7 eV apart. Aligned by the mean electrostatic potential, HSE06's valence-band top lies 1.26 eV below r²SCAN's, and its conduction-band bottom 0.70 eV above r²SCAN's, whose gap is 2.76 eV with the supercell's settings. Unless it is said below, a deep level stays put while those edges move, so its depth changes by that edge's shift.", "The defect's levels aren't settled, since at a charge of +1 a run didn't finish or didn't settle, and at a charge of −1 the whole cell rearranged. Started from the same rearrangement, the perfect supercell falls by 0.29 eV in PBEsol, so at the search's rough settings the crystal itself isn't stable.", "These further numbers aren't settled. A state at a charge of −1 isn't counted, since the whole cell rearranged. r²SCAN has only that state, and so no level. The formation energy in mid-gap is then 2.61 eV, under the conditions of growth that favour the defect most.", "Another form of this crystal is 3 meV per atom lower, so this one may be unstable to a distortion that this supercell can't hold."]}, "run_times": {"this_property": ["Our DFT code, r²SCAN single point (10 atoms, 4×4×4 k-mesh): 5 s on 4 vCPUs (AMD EPYC).", "Our DFT code, HSE06 single point (10 atoms, 4×4×4 k-mesh): 18 s on 16 vCPUs (AMD EPYC).", "Our DFT code, r²SCAN single point with band energies (10 atoms, 5×5×5 k-mesh, bands at 4 k-points): 3 s on 4 vCPUs (AMD EPYC).", "Our DFT code, r²SCAN DFPT Γ-point phonons, permittivity and Born charges with their ground state (10 atoms, 5×5×5 k-mesh, further k-points of its own for the field's response): 18 s on 16 vCPUs (AMD EPYC).", "pydefect, finite-size charge corrections, 2 runs: 2 to 3 s each on 4 vCPUs (AMD EPYC).", "Its runs, timed or not, include those on the perfect crystal, and any on an element, but not those behind its hull of competing phases."]}}